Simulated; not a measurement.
{"formula": "AcPa3O8", "space_group": "R-3m", "property": "magnetic ground state among collinear orders", "method": {"name": "r²SCAN", "program": "dft", "known_error": "On compounds of Ce, Yb and the actinides in our tests, it told rightly whether a magnet has a net moment or is an antiferromagnet in 29 of 41, and gave moments to 30 of 43 that have no magnetic order."}, "notes": ["The moments are spins alone, and a site's is that within a sphere whose radius is about 0.4 of its atom's shortest bond.", "A label such as Pa1 counts that element's sites, in the structure's order.", "The values with spin–orbit coupling rest on a further run, with no atom moved and the spins started along c. All the others leave it out.", "The polarisation is averaged over about 0.1 eV.", "Few compounds of Pa have been made, so a missing competing phase is likelier than usual.", "A partly filled 5f shell has several states in r²SCAN, and a calculation can end in one that is up to 0.1 eV per atom above the lowest, with another gap and another ranking of the magnetic orders.", "The moments on protactinium are the spins alone, without the orbital moment, which opposes the spin and is usually as large or larger. The real moments on protactinium, and their order, may be quite different, or they may vanish.", "r²SCAN can give a metal moments that are too large, or that the real one lacks, and can choose the wrong order."], "caution": "Some of these results are doubtful; see the notes after them.", "structure": {"cell": {"a": 3.932, "c": 38.512}, "sites": [["Ac", "3a", 0, 0, 0], ["Pa", "3b", 0, 0, 0.5], ["Pa", "6c", 0, 0, 0.2479], ["O", "6c", 0, 0, 0.0701], ["O", "6c", 0, 0, 0.1869], ["O", "6c", 0, 0, 0.3049], ["O", "6c", 0, 0, 0.4401]], "relaxed_in": "r²SCAN", "starting_structure": "a guess, made by putting other elements into another crystal's structure, and relaxing or resizing it with learned potentials"}, "values": {"magnetic_order": "ferromagnetic", "kind_of_order_is_decided_in_this_method": false, "net_moment_μB_per_formula_unit": 2.0, "magnetisation_T": 0.14, "site_moments_μB": {"Pa1": 0.66, "Pa2": 0.42}, "spin_polarisation_at_fermi_level_percent": 100, "whole_band_gap_of_the_insulating_spin_eV": 4.1, "with_spin_orbit": {"sizes_of_spin_moments_μB": {"Pa": {"from": 0.33, "to": 0.53}}, "net_spin_moment_μB_per_formula_unit": 1.64}, "without_it_on_the_same_k_points": {"sizes_of_spin_moments_μB": {"Pa": {"from": 0.42, "to": 0.66}}, "net_spin_moment_μB_per_formula_unit": 2.0}, "list_of_orders": [{"order": "parallel spins", "energy_meV_per_magnetic_atom": 0}, {"order": "spins opposed in none of the Pa1–Pa2 pairs at 3.86 Å and all of the Pa2–Pa2 pairs at 6.96 Å", "energy_meV_per_magnetic_atom": 0.1}, {"order": "spins opposed in 1/3 of the Pa1–Pa2 pairs at 3.86 Å and 2/3 of the Pa2–Pa2 pairs at 6.96 Å", "energy_meV_per_magnetic_atom": 5.8}]}, "ground_state": {"method": "r²SCAN", "program": "dft", "energy_above_hull_meV_per_atom": 4}, "notes_on_the_results": {"notes": ["By their coarse meshes of k-points, the list's energies can be several meV off.", "The magnetic order is undecided, since an order that lay near or below parallel spins in rougher runs has no final run on this structure. The values are for the lowest that has one.", "This is the lowest state found from ten collinear starts. The list's distances and energies, per Pa, are from rougher runs with fewer k-points, on the structure to which parallel spins first relaxed. With the two compared states relaxed and with the full k-points, the best other state (spins opposed in 1/3 of the Pa1–Pa2 pairs at 3.86 Å and 1/3 of Pa2–Pa2 at 6.96 Å) lies 9.1 meV per Pa higher. The list leaves out further states, from +6.8 up.", "Parallel spins gain 10.1 meV per Pa by a distortion that changes the crystal's symmetry, to which an opposed order led. Much of that gain may come from another filling of the f orbitals, and not from the atoms' moves.", "A distortion to a lower symmetry strains the crystal by up to 0.4% and shifts atoms by up to 0.01 Å, which is averaged out in the structure that is given.", "Another order, which lay 0.1 meV per Pa above parallel spins in the rougher runs, has no final run on this state's structure. So their lead may be smaller.", "It is a half-metal, with its gap in the minority spin. r²SCAN puts the filled 5f levels of protactinium too high and the empty ones too low, which can close a gap, and then makes its magnetic order and spin polarisation unreliable. Such salts are usually insulators, so the real crystal may well have a gap.", "Spin–orbit coupling takes the ground state's density of states at the Fermi level from 0.27 to 0.40 per eV per atom."]}}